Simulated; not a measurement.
{"formula": "Ta3Sn", "space_group": "P4/mmm", "property": "plasma frequency and Fermi velocity", "method": {"name": "r²SCAN", "program": "The DFT code and BoltzTraP2 26.3.1", "known_error": "In our tests on 28 metals, its plasma frequencies missed the measured ones by 13% in the median and were mostly too high, most of all in the magnets Fe and FeSn, at 1.7 and 2.6 times the measured."}, "notes": ["BoltzTraP2 interpolated the bands from 270 irreducible k-points. The sums over the Fermi surface are at 300 K, without spin–orbit coupling. The plasma frequency is Drude's, unscreened. All electrons are taken to have one mean free path λ, which isn't calculated. Correlations that make electrons heavier are left out.", "The remaining notes are on the crystal's structure and ground state.", "r²SCAN puts grey tin, the reference for Sn, about 0.1 eV per atom too far below white tin, the metal (against the real difference in Mehl et al., arXiv:2010.07168). So a metal's formation energy can be about 0.1 eV too high for each Sn atom, as our fit to measured intermetallics also finds, with a wide scatter. That changes its energy above the hull only where elemental Sn is a competing phase."], "structure": {"cell": {"a": 4.444, "c": 3.753}, "sites": [["Ta", "1a", 0, 0, 0], ["Ta", "2e", 0, 0.5, 0.5], ["Sn", "1c", 0.5, 0.5, 0]], "relaxed_in": "r²SCAN", "starting_structure": "a calculated one from the Alexandria database"}, "values": {"plasma_frequency_eV": 4.04, "rms_fermi_velocity_1e5_m_per_s": 3.53, "resistivity_times_mean_free_path_1e-16_ohm_m2": 11.9, "lowest_plasma_frequency_eV": 3.73, "highest_plasma_frequency_eV": 4.6, "resistivity_times_mean_free_path_along_best_axis_1e-16_ohm_m2": 9.59, "resistivity_times_mean_free_path_along_worst_axis_1e-16_ohm_m2": 13.5}, "ground_state": {"method": "r²SCAN", "program": "dft", "energy_above_hull_meV_per_atom": 59, "magnetic_order": "none"}, "notes_on_the_results": {"notes": ["The plasma frequency is 3.73 eV in the ab plane and 4.60 along c, with a root mean square of 4.04. On their own k-mesh, these sums have 0.93 states per eV and atom at the Fermi level.", "The resistivity times λ is 13.5 × 10⁻¹⁶ Ω m² in the ab plane and 9.59 along c, with a harmonic mean of 11.9.", "The remaining notes are on the crystal's structure and ground state.", "Another structure of this formula, a measured one (COD 4123983) in space group Pm-3n, lies 59 meV per atom below the crystal."]}, "run_times": {"this_property": ["r²SCAN single point with band energies, 3 runs (4 atoms, 588 k-points): from 8 s (bands at 105 k-points) to 16 s (bands at 320 k-points) on 4 vCPUs (Intel Xeon), summing to 33 s.", "BoltzTraP2, band interpolation and Boltzmann transport, 2 runs (4 atoms): 6 s (5 bands, 105 irreducible k-points) and 6 s (4 bands, 270 irreducible k-points) on 4 vCPUs (Intel Xeon).", "Together these used 3.0 vCPU-minutes."]}}